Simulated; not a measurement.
{"step": "SiH3Cl* → SiH3* + Cl*", "covered_by": "CO*, 12 in the cell, or 9.7 a nm²", "face": "tetragonal MoSi₂(112)", "about": "Part of a network of reactions for the thermal atomic layer deposition of MoSi2 on itself. The slab was cut from the crystal at rev-vdW-DF2's lattice (a = 3.215, c = 7.867 Å), and is 8.3 Å thick, with its lowest 57% of atoms held and Si outermost. In rev-vdW-DF2 it had the lowest surface energy of 19 endings of 9 low-index faces that aren't polar, each in its smallest cell, at chemical potentials midway between those of the film's equilibria with its two neighbouring solids. In rev-vdW-DF2's tests of this slab with Cl, CO and an adatom, a finer k-mesh than the energies' moved an energy of adsorption by up to 0.02 eV (1.8%), a wider cell (where the site was the same) by 0.03 eV (2.3%), and more held layers by 0.09 eV (7.4%), where the percentages are of those energies' mean size. Its outer atoms shift off their symmetric places, in patterns that lie within 0.02 eV a cell of one another. The film is taken to be this form of the crystal, though it may grow in another, or be amorphous.", "method": "Plane-wave PAW DFT in our DFT code. rev-vdW-DF2 made the structures and vibrations, from starts that learned potentials proposed, and r²SCAN+rVV10, optB88-vdW and RPBE are single points on those structures. optB88-vdW is close kin to rev-vdW-DF2, so their agreement shows little. RPBE has no dispersion, so it binds large fragments too weakly, to the slab and to each other. A star marks what is adsorbed. Energies are electronic, with no zero-point energy unless they say so. PET-MAD ran with D3 dispersion. The slab is Mo24Si60, with its lowest 48 atoms held, in a cell of 1.24 nm² by 27.5 Å, with a dipole correction. Its k-mesh is 2×2 shifted for structures and 3×3 for energies, which are extrapolated from a Gaussian smearing of 0.2 eV. Each energy had a search for lower electronic states. rev-vdW-DF2's also tested for a magnet, and the other methods have spin only where it found one. In a bond or a structure the slab's atoms are marked (s) and the layer's (l), and z is from the slab's highest atom under the layer alone. Atoms count as bonded within 1.22 times the sum of their covalent radii plus 0.1 Å, and hollows of different stacking aren't told apart. Wavenumbers are with the slab held still, so by the reduced mass the stretch of a bond to one of its atoms is too low, by up to about half where that atom is much the lighter. The layer is held still too, so the stretch of a heavy atom's bond to one of its light atoms can be several times too low. The layer's copies are spectators, and whatever the equation names is added to them. Every structure has that same count, which stay whole on the slab but are arranged anew, and its energy is taken against the layer alone, as its own search arranged it, which needn't be the lowest way. What is added can squeeze the spectators into the rest of a small cell, which can cost more than on a wide face at this coverage. Only a metal atom that is added, bare or in a complex, may bond to spectators, and not if one of its ligands is their like. Any other bond to one counts as another species, and so as another step. Whether such a layer would form, or last at a process's temperature, isn't tested here. Each reactant and product is at its lowest found, in a cell of its own with the whole layer. But SiH3Cl* was sought by landing the free molecule, so a lower form may lie behind a barrier. A path may pass through such a form, and the values still count from the given one.", "the_layer_alone_in_rev-vdW-DF2": {"copies_by_their_bonds": {"C to 2 Si": 5, "C to 1 Mo": 3, "C to 1 Mo and 1 Si": 2, "C to 2 Si; O to 1 Si": 1, "C to 1 Si": 1}, "it_rebuilds_the_face": "It moves atoms of the slab by up to about 1.7 Å."}, "search": "The learned potential PET-MAD began 18 scans and 40 guesses with the bonds half made, tried tops in 112 further arrangements of the spectators, and refined the lowest. DFT tried 2 of its lowest paths, and a lower one may exist. Moves between sites, of the spectators too, are taken to be faster than the step.", "known_errors": ["Against 15 barriers of small molecules on Ru, Rh, Ir and NiAl, derived from measurements (three are those of functionals that match molecular beams, one of them RPBE), the mean absolute error was 0.41 eV (46% of the mean size) in rev-vdW-DF2, 0.50 (55%) in r²SCAN+rVV10, 0.35 (39%) in optB88-vdW and 0.16 (18%) in RPBE. On average rev-vdW-DF2 put the 7 from the gas 0.56 eV (77%) too low, the 5 splittings on the surface 0.29 eV (31%) too low and the 3 recombinations 0.28 eV (22%) too high. In rev-vdW-DF2, 29 differences between them of over 0.2 eV (0.87 on average) were 58% off, and 86% had the right sign. So rev-vdW-DF2 missed our pass mark (0.2 eV and 25%, with differences under 50% off and 85% right in sign). RPBE met it. Trends between faces are barely tested. No measured case had a halogen, a precursor or a large ligand, or was on Mo or a silicide.", "That check is of clean faces. Among spectators only two values were checked, water's binding among O on Ru and CO's barrier to burning among O on Rh (with 0.44 of a layer, against the measured 0.5), and the mean absolute error was 0.18 eV (20% of the mean size) in rev-vdW-DF2, 0.33 (37%) in r²SCAN+rVV10, 0.18 (21%) in optB88-vdW and 0.27 (30%) in RPBE. These are too few for a pass.", "A lower arrangement may exist. A fragment that is no step's reactant has seldom had such a start.", "Of 161 random states and tops on covered faces, a search twice as long from another seed found one lower by over 0.1 eV for 29 (18%), by 1.12 eV at most, and only a higher one for 25. It found one for 1 of the 2 that had none.", "In 14 random cases with no spin in the narrower cells, VASP's r²SCAN+rVV10 gave the saddles' heights over their two ends within 0.008 eV of this program's on average (1.0% of their mean size), and 0.04 eV at worst."], "outcome": "On the lowest proposed path DFT couldn't converge this step's saddle, so the barrier is only an estimate, which may be too high or too low. The top is no stationary point: DFT relaxed it with its reacting coordinates held where PET-MAD's path was highest, and with springs on any other bond within the adsorbate that was about to part. ", "top_above_the_reactants_eV": {"clean": {"rev-vdW-DF2": 0.34, "r²SCAN+rVV10": 0.41, "optB88-vdW": 0.41, "RPBE": 0.52}}, "top_above_the_free_molecule_eV": {"clean": {"rev-vdW-DF2": 0.0, "r²SCAN+rVV10": 0.06, "optB88-vdW": 0.01, "RPBE": 0.66}}, "top_above_the_products_eV": {"clean": {"rev-vdW-DF2": 1.53, "r²SCAN+rVV10": 1.73, "optB88-vdW": 1.6, "RPBE": 1.74}}, "reaction_energy_eV": {"clean": {"rev-vdW-DF2": -1.19, "r²SCAN+rVV10": -1.32, "optB88-vdW": -1.19, "RPBE": -1.22}}, "in_rev-vdW-DF2": {"apart": {"SiH3Cl*": "it lies clear of the slab", "Cl*": "Cl to 1 Si", "SiH3*": "Si to 1 Si"}, "at_the_top": {"bonds_to_the_slab_Å": {"Si1–Si(s)": [2.65], "Cl5–Si(s)": [2.35]}, "own_bonds_Å": {"Si1–H2": 1.49, "Si1–H3": 1.49, "Si1–H4": 1.54, "Si1–Cl5": 2.37}, "bader_charge_e": -0.21, "bader_charges_e": {"Si1": 2.25, "H2": -0.62, "H3": -0.6, "H4": -0.6, "Cl5": -0.64}, "work_function_eV": {"the_layer_alone": 6.0, "with_it": 5.61}, "wavenumbers_cm-1": "149i 114 117 147 197 245 328 511 648 842 860 992 1790 2142 2178", "to_the_nearest_spectators_Å": ["H4–C(l) 2.72", "Cl5–O(l) 2.94", "Cl5–C(l) 3.11"]}}, "notes": ["The two faces' tops are bound in unlike ways, so their difference includes a change of path.", "In RPBE the reactant lies above the free molecule at this structure, so barriers and rates from that state mean little there."], "doubts": ["Some of these results are doubtful; see the notes after them."], "notes_on_the_results": {"doubts": ["SiH3Cl*, with the layer, moves an atom of the slab by about 1.69 Å, so it doesn't simply lie on the face as that was cut.", "In rev-vdW-DF2 2 of 5 starts of SiH3Cl* didn't stay as they were. The lowest of those moved an atom of the surface by 2.8 Å, 1.53 eV below the given state, which may be short-lived.", "Cl*, with the layer, moves an atom of the slab by about 1.76 Å, so it doesn't simply lie on the face as that was cut.", "SiH3*, with the layer, moves an atom of the slab by about 1.7 Å, so it doesn't simply lie on the face as that was cut.", "In rev-vdW-DF2 3 of 4 starts of SiH3* didn't stay as they were. The lowest of those moved an atom of the surface by 2.6 Å, 1.02 eV below the given state, which may be short-lived.", "The top, with the layer, moves an atom of the slab by about 1.82 Å, so it doesn't simply lie on the face as that was cut."]}, "run_times": ["a search for a fragment's layers with the learned potential PET-MAD (128 atoms): 5,764 s on 16 vCPUs (AMD EPYC).", "anneals by molecular dynamics, and relaxations with a learned potential, and not DFT (108 atoms): 107 s on one shared H100.", "relaxations with a learned potential, and not DFT (108 atoms): 2 s on one shared H100.", "rev-vdW-DF2 relaxation of a slab in our DFT code, 5 runs (108 atoms): 135 to 413 s each on 16 vCPUs (AMD EPYC, Intel Xeon).", "rev-vdW-DF2 single point on a slab in our DFT code, with a search for lower electronic states, 4 runs (108 to 113 atoms): 24 to 604 s each on 16 vCPUs (AMD EPYC, Intel Xeon).", "a search for a fragment's poses with the learned potential PET-MAD (89 atoms): 198 s on 16 vCPUs (AMD EPYC).", "a search for a step's saddles with the learned potential PET-MAD, 2 runs (89 to 113 atoms): 928 to 1,830 s each on 16 vCPUs (AMD EPYC, Intel Xeon).", "a search for a fragment's poses among spectators with the learned potential PET-MAD (113 atoms): 1,074 s on 16 vCPUs (Intel Xeon).", "rev-vdW-DF2 search for a saddle and its ends in our DFT code, with the learned potential PET-MAD choosing the steps (113 atoms): 2,190 s on 16 vCPUs (AMD EPYC).", "r²SCAN+rVV10 single point on a slab in our DFT code, with a search for lower electronic states, 2 runs (108 to 113 atoms): 128 to 204 s each on 16 vCPUs (AMD EPYC).", "optB88-vdW single point on a slab in our DFT code, with a search for lower electronic states, 2 runs (108 to 113 atoms): 49 to 88 s each on 16 vCPUs (AMD EPYC, Intel Xeon).", "RPBE single point on a slab in our DFT code, with a search for lower electronic states, 2 runs (108 to 113 atoms): 45 to 60 s each on 16 vCPUs (AMD EPYC, Intel Xeon).", "rev-vdW-DF2 force constants of an adsorbate by finite differences in our DFT code (113 atoms): 1,153 s on 16 vCPUs (Intel Xeon)."]}